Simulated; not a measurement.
{"formula": "MoO3", "space_group": "P2_1/c", "property": "thermal expansion", "method": {"name": "the quasi-harmonic approximation to first order (Grüneisen's relation), by finite displacements in r²SCAN", "program": "The DFT code for the forces and stresses, with our own scripts for the phonons and their sums", "known_error": "In our test of r²SCAN on 31 insulators without moments, mostly simple and all bonded in three dimensions, which left out unsettled results, the mean coefficient near 300 K was typically 9% from the measured one, and nine in ten were within 20%."}, "notes": ["Wavevectors q are in the reciprocal axes of the conventional cell.", "The remaining notes are on the crystal's structure and ground state.", "The gap in r²SCAN is typically 20 to 30% too narrow, by our tests."], "structure": {"cell": {"a": 7.192, "b": 7.62, "c": 10.526, "beta": 131.97}, "sites": [["Mo", "4e", 0.0389, 0.0436, 0.2871], ["Mo", "4e", 0.4589, 0.5349, 0.7083], ["O", "4e", 0.0221, 0.239, 0.7294], ["O", "4e", 0.2073, 0.0139, 0.9976], ["O", "4e", 0.2136, 0.0538, 0.5039], ["O", "4e", 0.284, 0.5351, 0.2835], ["O", "4e", 0.2864, 0.5357, 0.7883], ["O", "4e", 0.4894, 0.739, 0.2071]], "relaxed_in": "r²SCAN", "starting_structure": "a calculated one from the Materials Project"}, "values": {"mean_linear_expansion_at_300_K_1e-6_per_K": null}, "ground_state": {"method": "r²SCAN", "program": "dft", "energy_above_hull_meV_per_atom": 0, "magnetic_order": "none"}, "notes_on_the_results": {"notes": ["The expansion isn't settled, since at the wavevectors that were sampled some modes change so steeply with strain that by 300 K the terms which this first-order theory leaves out are large. The mode most at fault lies at 107 cm⁻¹, with 92% of its kinetic energy on O, and has a Grüneisen parameter of 3.5. Taken at face value it gives a mean linear coefficient of 14.1 × 10⁻⁶/K. The numbers that follow may be far off, and aren't counted as results. The phonons are frozen waves at one special wavevector, in a supercell of 64 atoms, with the crystal pulled and pushed by up to 0.8%. The wavevectors were chosen from the lattice alone, since none of the learned potentials could guide the choice.", "At 300 K the mean linear coefficient is 14.1 × 10⁻⁶/K: 19.7 along a, 4.1 along b and 27.4 along c. That is for the cell about which the crystal was pulled, since its energy at 0 K has no minimum near enough to be trusted. There the modes' mean Grüneisen parameter is 0.62, and the bulk modulus 33.2 GPa by Reuss's bound.", "The calculated modes' frequencies follow, in cm⁻¹ in the cell about which the crystal was pulled, with each one's Grüneisen parameter under an even pressure in brackets. At q = (0, 0, 1/2): 2 × 51 (−0.17), 2 × 59 (0.66), 2 × 71 (−0.46), 2 × 100 (1.04), 2 × 107 (3.51), 2 × 119 (1.25), 2 × 130 (0.97), 2 × 137 (0.98), 2 × 149 (0.94), 2 × 161 (1.38), 2 × 165 (1.31), 2 × 192 (1.43), 2 × 199 (1.77), 2 × 207 (1.97), 2 × 221 (0.44), 2 × 228 (−0.20), 2 × 250 (0.28), 2 × 255 (0.26), 2 × 274 (0.20), 2 × 277 (0.65), 2 × 286 (−0.07), 2 × 289 (0.08), 2 × 296 (0.60), 2 × 316 (0.10), 2 × 330 (0.37), 2 × 340 (0.19), 2 × 352 (0.39), 2 × 362 (0.20), 2 × 366 (0.12), 2 × 382 (0.39), 2 × 391 (0.27), 2 × 394 (0.56), 2 × 406 (0.54), 2 × 434 (0.26), 2 × 460 (0.81), 2 × 489 (0.70), 2 × 513 (0.39), 2 × 541 (0.24), 2 × 757 (−0.02), 2 × 772 (−0.10), 2 × 782 (−0.07), 2 × 822 (0.03), 2 × 885 (−0.03), 2 × 895 (0.01), 2 × 984 (0.05), 2 × 1000 (0.07), 2 × 1001 (0.06), 2 × 1016 (0.02).", "In DFT the crystal has no imaginary mode at the wavevectors that were calculated for these numbers, at the volume that it has at rest. But in the learned potentials PET-OMAD, PET-MAD and PET-OMat, which relax the structure in place of DFT, the crystal has imaginary modes of 72i, 75i and 60i cm⁻¹ at rest or under a slight strain. None of the distortions that DFT tried, frozen in with nothing relaxed, lowers its energy noticeably. If it has a very soft mode after all, so few wavevectors miss what that adds. Left out are defects, melting and other changes of phase, and any anharmonicity beyond the modes' shift with strain.", "A separate calculation of its harmonic spectrum, by frozen waves, found no imaginary mode at its own wavevectors."]}, "run_times": {"this_property": ["The learned potential PET-OMAD, relaxation, and quasi-harmonic phonons in supercells (32-atom unit cell): 5.4 min on 16 vCPUs (AMD EPYC).", "The learned potential PET-MAD, relaxation, and quasi-harmonic phonons in supercells (32-atom unit cell): 5.9 min on 16 vCPUs (AMD EPYC).", "The learned potential PET-OMat, relaxation, and quasi-harmonic phonons in supercells (32-atom unit cell): 4.1 min on 16 vCPUs (Intel Xeon).", "The learned potential PET-MAD, search for soft phonons and shears in small supercells, with nothing relaxed (32-atom unit cell, 8 irreducible q-points): 2.4 min on 4 vCPUs (AMD EPYC).", "The learned potential PET-OMat, search for soft phonons and shears in small supercells, with nothing relaxed (32-atom unit cell, 8 irreducible q-points): 83 s on 4 vCPUs (AMD EPYC).", "r²SCAN single point, 287 runs: from 8 s (32 atoms, 54 k-points) to 61 s (64 atoms, 24 k-points) on 16 vCPUs, summing to 2.4 h.", "Together these used 43 vCPU-hours."]}}